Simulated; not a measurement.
{"formula": "FrNiBr3", "space_group": "P6_3/mmc", "property": "refractive index and optical absorption", "method": {"name": "r²SCAN+U+rVV10 by independent particles, moved to HSE06's gap, without excitons, local fields, phonons or spin–orbit coupling", "program": "dft", "known_error": "We have no test on magnets, and in our tests on 54 other crystals with direct gaps over 1.2 eV, it missed the refractive index measured below the gap by 3% on average."}, "notes": ["In a magnet one shift for all transitions is crude, and those within an ion's own shell, which colour many such crystals, are missing.", "Spin–orbit coupling, which is left out, narrows the band gap by an estimated 0.13 eV, and may move the onsets by as much.", "The onsets share the error of HSE06's gap. In our tests on 44 magnetic insulators of 3d metals, HSE06 missed the measured gap, mostly an edge of absorption, by 0.7 eV on average, and was usually too wide.", "The remaining notes are on the crystal's structure and ground state.", "Nearly all the compounds of Fr from which the hull is built are copies of like elements' compounds, so a missing competing phase is likelier than usual.", "In our tests on five chlorides and bromides, the gap in r²SCAN with a U was up to 1.5 eV too narrow.", "With spin–orbit coupling a gap in r²SCAN+U+rVV10 is usually too narrow, so it needn't be nearer the real one than the gap without.", "r²SCAN+U+rVV10 can choose the wrong magnetic order, or give one to a crystal that really has none."], "caution": "Some of these results are doubtful; see the notes after them.", "values": {"refractive_index_at_long_wavelengths": 1.9, "electronic_permittivity": 3.61, "refractive_index_at_589_nm": 1.95, "refractive_index_at_589_nm_by_polarisation": {"across c": 1.94, "along c": 1.97}, "birefringence_at_long_wavelengths": 0.03, "birefringence_at_589_nm": 0.035, "abbe_number": 24, "onset_of_direct_absorption_at_1_per_μm_eV": 3.82, "onset_above_band_gap_eV": 0.13, "onset_of_direct_absorption_at_10_per_μm_eV": 4.09, "direct_absorption_at_589_nm_per_μm": 0, "efficiency_of_an_ideal_solar_cell_0.5_μm_thick_by_direct_absorption_percent": 0.3}, "structure": {"cell": {"a": 7.554, "c": 6.245}, "sites": [["Fr", "2c", "1/3", "2/3", 0.25], ["Ni", "2a", 0, 0, 0], ["Br", "6h", 0.8442, 0.6884, 0.25]], "relaxed_in": "r²SCAN+U+rVV10 (U = 2.4 eV on Ni)", "starting_structure": "a guess, made by putting other elements into another crystal's structure, with its cell estimated from like compounds, by learned potentials and a fit to DFT's volumes"}, "ground_state": {"method": "r²SCAN+U+rVV10", "program": "dft", "energy_above_hull_meV_per_atom": 0, "magnetic_order": "antiferromagnetic"}, "notes_on_the_results": {"notes": ["Every transition is moved up by 0.92 eV, which makes the least direct gap 3.70 eV, as in HSE06. That is also its band gap, to within 0.02 eV.", "The transition across r²SCAN+U+rVV10's least direct gap is forbidden or nearly so: its Kane energy 2|p|²/m is under 0.01 eV. The first transition at that point whose mean Kane energy is 1 eV or more lies 2.13 eV higher.", "The polarisations' onsets lie close together: their spread, from where one reaches 1 per μm to where all do, is 0.06 eV.", "Up to 11 eV, the mean ε₂, smoothed by 0.1 eV, has peaks of 2.2 at 4.2 eV, 2.6 at 5.9 eV, 5.5 at 8.6 eV and 5.4 at 9.6 eV.", "The order of its spins splits polarisations that the given structure makes alike, so the spread of the onsets is unsure, and the birefringence may owe something to that order."]}, "run_times": {"this_property": ["HSE06 single point with band energies (20 atoms, 8 k-points, bands at 2 k-points, spin-polarised): 47 s on 32 vCPUs (Intel Xeon).", "r²SCAN+U+rVV10 single point with independent-particle optics, 2 runs (20 atoms, 108 k-points, spin-polarised): 1.9 min (1 k-point for the optics, 65 empty bands) and 44 min (128 empty bands, k·p interpolation between the k-points) on 16 vCPUs (Intel Xeon).", "Together these used 13 vCPU-hours."]}}